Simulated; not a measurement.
{"formula": "NaF", "space_group": "Fm-3m", "property": "the electronic and static permittivities, Born charges and optical vibrations at Γ", "method": {"name": "the dielectric response, starting from the crystal as relaxed in HSEsol", "program": "our DFT code", "run_in": "HSEsol", "as_run": ["Our DFT code calculated the response to a field and the vibrations at Γ by perturbation theory in HSEsol, for the relaxed crystal."], "by_quantity": ["birefringence: HSEsol, of the electrons alone, at long wavelengths; in size", "refractive index: HSEsol, of the electrons alone, at long wavelengths"], "in_general": "Perturbation theory gives the electronic permittivity and, except in most magnets, the Born charges. Where it can't take the ground state's functional, another stands in. Harmonic vibrations give the ions' part. Against measurements, r²SCAN's electronic permittivity was typically 5% off (HSE06's 2%), at worst 31% high or 66% low, and the top frequency 3%. Across 120 crystals, r²SCAN's static permittivity was typically 4% off below 20, and 21% above. Our DFT code gives the electrons' response and force constants. A repeat uses VASP. Our own scripts take slopes where runs give only forces or Berry phases, impose symmetry and sum rules, find the modes, and apply Gonze and Lee's formulas."}, "notes": ["Our DFT code calculated the response to a field and the vibrations at Γ by perturbation theory in HSEsol, for the relaxed crystal."], "values": {"electronic_permittivity": 1.79, "static_permittivity": 5.0, "refractive_index": 1.338, "birefringence": 0, "lowest_optical_vibration_at_Γ_in_cm⁻¹": 251, "highest_vibration_at_Γ_without_the_longitudinal_shift_in_cm⁻¹": 251, "highest_vibration_at_Γ_with_the_longitudinal_shift_in_cm⁻¹": 419}, "structure": {"cell": {"a": 4.583}, "sites": [["Na", "4a", 0, 0, 0], ["F", "4b", 0.5, 0.5, 0.5]], "relaxed_in": "HSEsol", "starting_structure": "a measured one from the Crystallography Open Database"}, "notes_on_the_results": {"notes": ["Electronic permittivity ε∞, with the ions held: 1.79. Well below the gap and above the vibrations, the mean gives a refractive index of 1.338.", "Born charges in e, as means over directions: Na +1.01, F −1.01.", "Static permittivity, with the ions free and the cell held: 4.99. The ions' part comes from the vibration at 251 cm⁻¹, whose kinetic energy is 55% F and 45% Na.", "Optical vibrations at Γ, without the longitudinal shift, in cm⁻¹: 251* (×3). Those marked * are infrared-active. With the field that a long polar wave brings, the highest frequency in any direction is 419 cm⁻¹."]}, "run_times": {"this_calculation": ["Our DFT code, HSEsol DFPT Γ-point phonons with their ground state (2 atoms, 7×7×7 k-mesh): 11 s on 16 vCPUs (Intel Xeon).", "Our DFT code, HSEsol single point (2 atoms, 5×5×5 k-mesh): 2 s on 16 vCPUs (Intel Xeon).", "Our DFT code, HSEsol DFPT permittivity and Born charges with their ground state (2 atoms, 5×5×5 k-mesh): 12 s on 16 vCPUs (Intel Xeon).", "Together these used 6.7 vCPU-minutes."]}}